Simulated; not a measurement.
{"formula": "Rb2TbScTe4", "space_group": "P2/m", "property": "point defect", "of": {"defect": "Tb vacancy"}, "method": {"name": "r²SCAN+rVV10 supercell at one k-point, searched from several starting structures in PBEsol, corrected for its size, and set against HSE06's band edges", "program": "VASP 6.6.1, with our DFT code for the band edges and the permittivity, and pydefect 0.10.1 for the correction", "known_error": "This sort of defect wasn't checked systematically, but donors' levels deeper than 0.1 eV were 0.4 eV from measured ones on average, and anion vacancies' 0.6 eV, and localised holes were up to 0.8 eV too deep; formation energies were 0.5 eV off for Schottky and Frenkel pairs, nearly all in halides, and a like calculation of neutral oxygen vacancies was 0.8 eV off."}, "notes": ["Charges from +1 to −3 were calculated, in a supercell of 48 atoms whose images lie 9.8 Å apart. There, at one mean-value k-point, away from Γ, VASP relaxed 32 defect structures with PBEsol, and then, with r²SCAN+rVV10, the best at each charge that the defect held. A relaxation stops, often at its first step in the second functional, once it is predicted to gain under 4 meV more in the first or 8 meV in the second, and that gain is counted. One that runs out of steps may have up to 50 meV left. The size correction (after Kumagai and Oba) uses a static permittivity of 7.8 to 15.7 by axis.", "At a charge of −1 or above, the vacancy's holes can bond the anions around it in many ways. So further starting structures brought those anions together, or moved one towards the empty site. The most promising new structures, if any, were also relaxed in r²SCAN+rVV10, and count where it finds them clearly lower. A still lower one isn't ruled out.", "The remaining notes are on the crystal's structure and ground state.", "Tb is calculated as trivalent, with its 4f electrons held in the core, so their moment and levels are left out. Its PAW file is pslibrary's, regenerated with an added f projector that was set by agreement with VASP.", "The gap in r²SCAN+rVV10 is typically 20 to 30% too narrow, by our tests."], "caution": "Some of these results are doubtful; see the notes after them.", "structure": {"cell": {"a": 7.626, "b": 4.399, "c": 8.792, "beta": 106.77}, "sites": [["Rb", "1a", 0, 0, 0], ["Rb", "1e", 0.5, 0.5, 0], ["Tb", "1f", 0, 0.5, 0.5], ["Sc", "1g", 0.5, 0, 0.5], ["Te", "2m", 0.2438, 0, 0.6996], ["Te", "2n", 0.2789, 0.5, 0.3059]], "relaxed_in": "r²SCAN+rVV10", "starting_structure": "a calculated one from the Alexandria database"}, "values": {"host_band_gap_eV": 1.72, "stable_charges": [1, -2, -3], "further_charges_may_be_stable": true, "transition_levels": [{"charges": "+1/-2", "above_valence_band_eV": 0.64, "below_conduction_band_eV": 1.08}, {"charges": "-2/-3", "above_valence_band_eV": 0.99, "below_conduction_band_eV": 0.72, "kind": "hole localised at the defect"}], "formation_energy_with_fermi_level_at_valence_band_top_eV": {"+1": 1.62, "-1": 3.04, "-2": 3.53, "-3": 4.53}, "formation_energy_with_fermi_level_in_mid_gap_eV": 1.82, "growth_for_these_energies": {"favours_the_defect": "most", "chemical_potentials_from_elements_at_0_K_eV": {"Tb": -4.42}, "in_equilibrium_with": ["the phases into which the crystal would decompose, in its place", "solid RbTbTe₂ (structure by analogy)", "solid Rb₂Te₃ from the Materials Project", "solid Rb₂Te₅ from the Materials Project"]}, "opposite_growth": {"chemical_potentials_from_elements_at_0_K_eV": {"Tb": -0.82}, "in_equilibrium_with": ["the phases into which the crystal would decompose, in its place", "solid RbScTe₂ (structure by analogy)", "solid RbTbTe₂ (structure by analogy)", "solid Rb₂Te from the Materials Project", "solid Sc₂Te from the Materials Project"], "adds_to_formation_energy_eV": 3.6}, "unpaired_electrons_outside_4f_shells": {"+1": 0, "-2": 1, "-3": 0}, "capture_of_a_carrier": {"charge_before": -2, "captures": "electron", "zero_phonon_line_eV": 0.72, "relaxation_energy_eV": 0.31, "mean_phonon_energy_meV": 16, "huang_rhys_factor": 18.8, "classical_barrier_to_nonradiative_capture_eV": 0.14, "emission_peak_if_radiative_eV": 0.42, "emission_width_at_300_K_eV": 0.3}}, "ground_state": {"method": "r²SCAN+rVV10", "program": "our DFT code", "energy_above_hull_meV_per_atom": 8, "magnetic_order_without_4f_moments": "none"}, "notes_on_the_results": {"notes": ["Aligned by the mean electrostatic potential, HSE06's valence-band top lies 0.19 eV below r²SCAN+rVV10's, and its conduction-band bottom 0.24 eV above r²SCAN+rVV10's, whose gap is 1.28 eV with the supercell's settings. Spin–orbit coupling is left out, and may narrow that gap by up to a few tenths of an eV. The 4f electrons of Tb are held in the core, so any band edge, level or trapping that they would bring is left out. Unless it is said below, a deep level stays put while those edges move, so its depth changes by that edge's shift.", "The level (+1/−2) is where those two charges cross, but the charge 0 may be stable between them, since its hole might trap itself in so polar a crystal, and no distortion that would trap it was calculated. The charge of +1 may not be stable at all, since the state at a charge of 0 may lie lower. At the level (−2/−3) the hole is localised on a pair of Te that were 4.18 Å apart. Its energy is taken from the orbital that it empties, in the distorted cell with that orbital filled, since r²SCAN would spread it out, and moves with the valence-band top from r²SCAN to HSE06.", "At a charge of −3, its 6 nearest Te (at first 3.08 Å away) move about 0.05 Å outwards. At a charge of +1, one Te atom nearby moves 2.5 Å, into the empty site, and then has 4 Te at 2.97 to 3.10 Å. At a charge of −2 the defect has the localised hole. It is shared by two Te, which close from 4.18 to 3.82 Å and hold 36% and 29% of its orbital.", "At a charge of −1 it or the atoms near it can rearrange, but the best such structure that was found misses being stable by 0.14 eV where it comes nearest: its 6 nearest Te (at first 3.08 Å away) move by up to 0.1 Å outwards and 0.6 Å inwards, and two Te have formed a bond of 2.79 Å.", "These energies put the crystal 8 meV per atom above its competing phases of other formulas, which is within the functional's error, so it is taken as level with them, which narrows the chemical potentials' range or fixes them.", "At a charge of −2 the defect can capture an electron from the conduction-band bottom, which frees 0.72 eV. The atoms then move, by 4.6 amu^½ Å in mass-weighted distance, and give 0.31 eV to phonons, so the emission peaks at 0.42 eV. Of that relaxation, 0.08 eV is the correction for the cell's size, mostly for the ions' polarisation beyond it. The motion and its forces are only those within the cell. By the forces that set off that motion, the phonons' mean energy is 16 meV, and so the Huang–Rhys factor is 19. That makes the band 0.17 eV wide at half its height in the cold, and 0.30 eV at 300 K. The two states' parabolas cross 0.14 eV up, which is the classical barrier to capture without light. Any error in HSE06's gap passes into these energies. Stiff modes rule the phonons' mean energy, so the Huang–Rhys factor is a lower bound. In our tests in GaN, this method's emission peaks were 0.15 to 0.9 eV too low.", "These further numbers aren't settled. A state at a charge of 0 isn't counted, since this method can't put a further, loosely held hole on the same footing as the trapped first one. If it is counted, then by r²SCAN+rVV10's own states, at +1, 0, −1, −2 and −3, without the trapped one, the metastable (0/−1) lies 0.21 eV above the valence-band top, and (+1/−1) lies 0.71 eV above the valence-band top. A carrier in a wide orbital is counted from its band edge there, and moves with it from r²SCAN to HSE06. The energy of so spread a hole depends on the cell. At its one k-point, the perfect crystal's highest filled level lies 0.15 eV below the valence-band top.", "With the Fermi level at the conduction-band bottom, Rb on Tb's site and a distant vacancy of Rb together cost 0.5 eV less, so there this vacancy may turn into such a pair.", "With the Fermi level less than 0.21 eV below the conduction-band bottom its energy is below zero, so it would form until it had pushed the Fermi level back.", "The size correction reaches 1.7 eV, so the energy at a charge of −3 is less sure. No charge more positive than +1 was calculated, though one was stable low in the gap for most such vacancies that we took further, so a level may be missing. At a charge of +1 it has in effect become Te on Tb's site beside a vacancy of Te. No barrier to that change was calculated, so a plain vacancy may persist, with other levels. Only the nearest neighbours are listed, so longer bonds may be left out."]}, "run_times": {"this_property": ["Our DFT code, r²SCAN single point, 2 runs (8 atoms): 7 s (36 k-points) and 17 s (140 k-points) on 4 vCPUs (Intel Xeon).", "Our DFT code, r²SCAN single point with band energies (8 atoms, 36 k-points, bands at 96 k-points): 14 s on 16 vCPUs (Intel Xeon).", "Our DFT code, r²SCAN single point with band energies, 2 runs (8 atoms): 12 s (36 k-points, bands at 21 k-points) and 13 s (72 k-points, bands at 4 k-points) on 4 vCPUs (Intel Xeon).", "Our DFT code, HSE06 single point with band energies (8 atoms, 48 k-points, bands at 1 k-point): 1.9 min on 16 vCPUs (Intel Xeon).", "Our DFT code, r²SCAN DFPT Γ-point phonons, permittivity and Born charges with their ground state (8 atoms, 80 k-points, 384-point k-mesh for the field's response in a reduced basis, 672-point k-mesh for the sum of the electric susceptibility): 9.0 min on 16 vCPUs (Intel Xeon).", "pydefect, finite-size charge corrections, 38 runs: 2 to 5 s each on 4 vCPUs (AMD EPYC), summing to 98 s.", "Its runs, timed or not, include those on the perfect crystal, and any on an element, but not those behind its hull of competing phases."]}}